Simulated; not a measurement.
{"formula": "Ba5Nb4O15", "space_group": "P-3m1", "property": "relaxed structure and ground state", "method": {"name": "optB86b-vdW", "program": "VASP 6.6.1", "in_general": "The crystal is relaxed with density functional theory in VASP, a plane-wave PAW code, using optB86b-vdW, a nonlocal van der Waals functional, with spin. DFT starts from a learned potential's guess (PET-MAD or PET-OMat) where that lies near the starting structure, and from the starting structure too where the guess goes far. A few collinear magnetic orders are tried wherever a moment survives, and the relaxation keeps the starting symmetry unless such an order lowers it. All this is at 0 K, for perfectly ordered crystals, without zero-point energy, spin–orbit coupling or a Hubbard U. VASP gives the energies, forces and stresses, and our own optimiser moves the atoms and the cell, with the stress corrected for the finite cutoff."}, "values": {"volume_Å3_per_atom": 14.3, "density_g_per_cm3": 6.28, "formation_energy_eV_per_atom": -3.16, "band_gap_eV": 2.74, "least_direct_gap_eV": 2.78, "magnetic_order": "none"}, "structure": {"cell": {"a": 5.8, "c": 11.781}, "sites": [["Ba", "1a", 0, 0, 0], ["Ba", "2d", "1/3", "2/3", 0.2093], ["Ba", "2d", "1/3", "2/3", 0.5715], ["Nb", "2c", 0, 0, 0.3178], ["Nb", "2d", "1/3", "2/3", 0.8947], ["O", "3e", 0.5, 0, 0], ["O", "6i", 0.1646, 0.8354, 0.3885], ["O", "6i", 0.1688, 0.8312, 0.8074]], "relaxed_in": "optB86b-vdW", "starting_structure": "a measured one from the Crystallography Open Database", "before_relaxation": {"space_group": "P-3m1", "cell": {"a": 5.795, "c": 11.788}, "sites": [["Ba", "1a", 0, 0, 0], ["Ba", "2d", "1/3", "2/3", 0.2086], ["Ba", "2d", "1/3", "2/3", 0.5728], ["Nb", "2c", 0, 0, 0.3187], ["Nb", "2d", "1/3", "2/3", 0.8959], ["O", "3e", 0.5, 0, 0], ["O", "6i", 0.163, 0.837, 0.3858], ["O", "6i", 0.1707, 0.8293, 0.8065]]}}, "measured": ["Measured at 298 K: a = 5.795 Å and c = 11.788 Å (Hojamberdiev et al., Dalton Transactions, 2016; COD 7039788). The relaxed volume is 0.1% larger. In the measured cell, the relaxed fractional coordinates put every atom within 0.04 Å of its measured place."], "notes_on_the_results": {"notes": ["Relaxed Ba₅Nb₄O₁₅: space group P-3m1, 24 atoms in the primitive cell, 14.30 Å³ per atom, 6.28 g/cm³", "Neighbours: Ba1 and Ba2 have 12 O at 2.71 to 2.98 Å [BaO₁₂ cuboctahedron]. Ba3 has 12 O (3 at 2.74, 6 at 2.94 and 3 at 3.23 Å) [BaO₁₂ anticuboctahedron]. Nb1 has 6 O (3 at 1.85 and 3 at 2.25 Å) [NbO₆ octahedron, uneven bonds, angles 82 to 101°]. Nb2 has 6 O (3 at 1.95 and 3 at 2.08 Å) [NbO₆ octahedron, angles 88 to 95°]. O1 has 2 Nb at 2.08 Å (180° apart) and 4 Ba (2 at 2.90 and 2 at 2.98 Å). O2 has 1 Nb at 1.85 Å and 4 Ba (1 at 2.71, 1 at 2.74 and 2 at 2.94 Å). O3 has 2 Nb at 1.95 and 2.25 Å (171° apart) and 4 Ba (1 at 2.83, 2 at 2.91 and 1 at 3.23 Å). The shortest Ba–Nb distance is 3.57 Å and Ba–Ba 3.75 Å.", "Formation energy: −3.160 eV per atom, from bcc Ba (space group Im-3m), bcc Nb (space group Im-3m) and O₂ molecules.", "Magnetism: no moments survive from a start with parallel spins.", "Band gap (optB86b-vdW): 2.74 eV, indirect, from A to Γ. At their nearest, the two edges' k-points lie 0.27 Å⁻¹ apart. The least direct gap is 2.78 eV, at A."]}, "run_times": {"this_calculation": ["VASP, optB86b-vdW single point, 2 runs (24 atoms): 2.6 min (75 k-points) and 5.3 min (36 k-points, spin-polarised, light settings) on 32 vCPUs.", "The learned potential PET-OMat, finite-difference Hessian to precondition DFT's relaxation (24 atoms): 12 s on 4 vCPUs (AMD EPYC).", "VASP, optB86b-vdW relaxation (24 atoms, 36 k-points, 3 steps): 3.0 min on 32 vCPUs (AMD EPYC).", "VASP, optB86b-vdW single point with band energies (24 atoms, 36 k-points, bands at 56 k-points): 5.6 min on 32 vCPUs (Intel Xeon).", "Together these used 8.8 vCPU-hours."]}}